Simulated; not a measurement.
{"formula": "Rb2AgSc3F12", "space_group": "R-3m", "property": "orbital make-up of the electronic states", "method": {"name": "r²SCAN, with Löwdin's projections of the states", "program": "our DFT code", "known_error": "In our tests on 61 crystals, our DFT code and VASP agreed within 0.05 eV on a centre and 1 point on a share nine times in ten, but another choice of orbitals often changes a share by 10 to 60% of itself, and typically moves a centre by 0.1 eV, or by 0.3 for an early metal's d and 0.7 for a metal's p."}, "notes": ["Our DFT code projects the states on free atoms' orbitals, made orthogonal by Löwdin's method, and our own script averages over energy, so counts and shares are approximate.", "A shell's centre is the mean energy of the middle 80% of its filled states, over all its element's atoms, and its marks are the means around their 10% and 90% points. Its count includes its share of the bonds, so a formally empty shell has one too.", "What a shell has below the lowest energy that is counted, as in the 2s bands of N, O and F, is left out, so its count can be short.", "Energies are from the valence-band top, and states are counted down to −12 eV, or −17 for Rb 4p. A shell may have gaps between its marks, so its centre is a mean and needn't be a level. Weight in a distant band can pull a mark far out, and the centre too.", "The shares of the highest filled and the lowest empty state are means over any states that are degenerate with them. Those within 0.3 eV can differ, since a flatter band nearby can outweigh that state.", "The d shell of Sc is wide enough to take in part of the neighbours' states, so its weight in the filled states can be too high.", "These states are calculated without spin–orbit coupling, which would split Rb 4p.", "The remaining notes are on the crystal's structure and ground state.", "r²SCAN puts Cu's and Ag's filled d levels too high, so such a compound's gap is typically 1 to 2 eV too narrow, and can close."], "caution": "Some of these results are doubtful; see the notes after them.", "values": {"filled_shells": {"Rb 4p": {"electrons_per_atom": 6.0, "centre_eV": -9.31, "lower_mark_eV": -9.4, "upper_mark_eV": -9.3}, "Ag 4d": {"electrons_per_atom": 10.0, "centre_eV": -0.53, "lower_mark_eV": -2.0, "upper_mark_eV": 0.0}, "Sc 3d": {"electrons_per_atom": 1.0, "centre_eV": -4.66, "lower_mark_eV": -5.7, "upper_mark_eV": -3.2}, "F 2p": {"electrons_per_atom": 5.6, "centre_eV": -3.8, "lower_mark_eV": -5.3, "upper_mark_eV": -2.6}}, "shares_within_0.3_eV_of_the_valence_band_top_percent": {"Ag 4d": 83, "F 2p": 15, "Sc 3d": 1, "the rest": 1}, "shares_within_0.3_eV_of_the_conduction_band_bottom_percent": {"Sc 3d": 11, "F 2p": 5, "Ag 4d": 1, "the rest": 84}, "shares_of_the_highest_filled_state_percent": {"Ag 4d": 81, "F 2p": 18, "the rest": 1}, "shares_of_the_lowest_empty_state_percent": {"Sc 3d": 8, "F 2p": 3, "Ag 4d": 1, "the rest": 88}}, "structure": {"cell": {"a": 7.777, "c": 17.775}, "sites": [["Rb", "6c", 0, 0, 0.3753], ["Ag", "3a", 0, 0, 0], ["Sc", "9d", 0.5, 0, 0.5], ["F", "18h", 0.1269, 0.8731, 0.1632], ["F", "18h", 0.1616, 0.8384, 0.7227]], "relaxed_in": "r²SCAN", "starting_structure": "a calculated one from the Alexandria database"}, "ground_state": {"method": "r²SCAN", "program": "our DFT code", "energy_above_hull_meV_per_atom": 48, "magnetic_order": "none"}, "notes_on_the_results": {"notes": ["The highest energy at which Rb 4p holds most of the states is −9.25 eV, and the next band begins 3.20 eV above that.", "The rest of the states lies in shells that aren't named, such as most elements' outer s, or in no orbital, as between the atoms. At the conduction-band bottom it is so large that the named shells are a poor description. Most metals' empty p shells aren't projected on, so their neighbours' counts and shares take in part of that weight."]}, "run_times": {"this_property": ["Our DFT code, r²SCAN single point with density of states (18 atoms, 4×4×4 k-mesh, 9×9×9 k-mesh for the density of states): 23 s on 16 vCPUs (Intel Xeon)."]}}